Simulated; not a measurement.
{"material": "amorphous Zn₀.₇Ti₀.₃O₁.₃ on 4H-SiC", "family": "amorphous insulators on GaN and silicon carbide", "design": {"channel": "4H-SiC", "host": "Zn", "guest": "Ti", "share": 0.3, "nitrogen": 0}, "what": "one cell of amorphous Zn₀.₇Ti₀.₃O₁.₃", "formula": "Ti16Zn38O70", "method": "Quenched from the melt with the learned potential PET-MAD, which also gave the vibrations, and relaxed with its cell in r²SCAN (our DFT code). The gap with vibrations is from one snapshot, so its difference from the gap at rest is noisy. A gap is at Γ. It passes over one filled level for every 20 anions, and up to as many empty ones that are spread over fewer than ten atoms. The optical permittivity is from r²SCAN in VASP.", "check_against_measurements": {"summary": "Barriers for holes were compared with 18 photoemission values from three groups, mostly of simple oxides on GaN. A change of insulator within one group's values was 0.63 eV off, against 1.03 eV for predicting no change, but among the metal oxides alone it was hardly better than predicting no change. Barriers for electrons failed the same check (1.6 eV off, no better than no change), and oxynitrides, the interface's own dipole and the other properties are unchecked.", "properties": {"barrier for holes": {"bar": "missed, with an error in a change of 0.63 eV, where 0.5 was allowed and predicting no change gives 1.03", "least_change_taken_as_resolved": "0.65 eV"}}, "failed": {"barrier for electrons": "an error in a change of 1.63 eV, against a bar of 0.50 and 1.60 for predicting no change"}}, "known_limit": "Against 12 measured cases on GaN and SiC, ten of this method's conduction edges were within about 0.8 eV, as often high as low. MgO's was about 3 eV too low, and that of an oxide of Al and Ti 1.5 eV too high. So a change in the barrier for electrons between insulators was no better than predicting none.", "caveats": ["By our own rule, a cell is partly crystallised if its cations' strongest Bragg peak is over half a perfect crystal's. Glassy ones have 0.15 to 0.4 of it, and some lie between.", "The hybrid's gaps of these glasses can miss those of real films by about 2 eV either way. Silica's is 9.9 eV against a measured 8.9 (Afanas'ev and Stesmans, 2000), and MgO's barriers on GaN are 2.3 eV for holes and 0.1 for electrons, against a measured 1.2 and 2.8 (Supardan and colleagues, 2019)."], "quench_ps": 15.9, "partly_crystallised": false, "density_g_cm3": 4.692, "optical_permittivity_zz": 4.185, "gap_ev": {"r2scan": 2.792, "hse06": 4.02, "dielectric_dependent_pbe0": 4.651, "dielectric_dependent_pbe0_with_vibrations": 4.375}, "cations": {"Ti": {"anions_around": 5.062, "median_bond_angstrom": 1.912}, "Zn": {"anions_around": 4.105, "median_bond_angstrom": 1.983}}, "largest_force_left_ev_angstrom": 0.023, "structure_from_learned_potential": {"lattice_angstrom": [[11.562, 0.0, 0.0], [0.0, 11.562, 0.0], [0.0, 0.0, 11.562]], "sites_fractional": [["Zn", 0.7949, 0.8036, 0.0973], ["O", 0.6083, 0.5382, 0.2326], ["Zn", 0.4694, 0.6901, 0.5997], ["O", 0.8262, 0.5149, 0.7919], ["Zn", 0.2465, 0.3625, 0.5714], ["O", 0.1644, 0.4934, 0.479], ["O", 0.8373, 0.0925, 0.8845], ["Ti", 0.5022, 0.4068, 0.6436], ["Ti", 0.8894, 0.8707, 0.6277], ["O", 0.642, 0.4042, 0.5463], ["O", 0.9083, 0.0645, 0.1045], ["O", 0.6735, 0.0921, 0.1954], ["Zn", 0.6842, 0.6537, 0.5881], ["Ti", 0.3144, 0.5581, 0.4273], ["O", 0.8887, 0.0309, 0.6717], ["Ti", 0.2635, 0.5647, 0.1738], ["O", 0.1687, 0.9141, 0.036], ["Zn", 0.1069, 0.7355, 0.5715], ["O", 0.7057, 0.9143, 0.9895], ["Ti", 0.2814, 0.8151, 0.096], ["O", 0.8415, 0.4788, 0.0537], ["O", 0.1361, 0.1533, 0.0701], ["O", 0.2947, 0.8906, 0.2378], ["Zn", 0.5685, 0.9246, 0.4945], ["O", 0.6198, 0.0667, 0.419], ["O", 0.0351, 0.1882, 0.5663], ["Ti", 0.6418, 0.4437, 0.3654], ["Zn", 0.8561, 0.9254, 0.8953], ["O", 0.3933, 0.69, 0.167], ["O", 0.466, 0.3872, 0.7998], ["O", 0.5418, 0.3201, 0.3592], ["Ti", 0.5673, 0.8276, 0.0076], ["Zn", 0.9917, 0.1445, 0.2329], ["O", 0.1415, 0.4632, 0.1838], ["O", 0.926, 0.5426, 0.3065], ["O", 0.7992, 0.7744, 0.2588], ["Ti", 0.0565, 0.0653, 0.6668], ["Zn", 0.9608, 0.1762, 0.9877], ["O", 0.3455, 0.5995, 0.8428], ["O", 0.8967, 0.4276, 0.5532], ["Zn", 0.0817, 0.5516, 0.3381], ["O", 0.3403, 0.7586, 0.6707], ["Zn", 0.6496, 0.7043, 0.3012], ["Zn", 0.5289, 0.5953, 0.8431], ["O", 0.4183, 0.9786, 0.5523], ["Zn", 0.9052, 0.4208, 0.2039], ["Zn", 0.4119, 0.7784, 0.3103], ["O", 0.1812, 0.6878, 0.0961], ["Zn", 0.8662, 0.5761, 0.4562], ["O", 0.9337, 0.8184, 0.0066], ["Zn", 0.12, 0.2866, 0.8208], ["O", 0.7643, 0.3688, 0.3046], ["Zn", 0.171, 0.5675, 0.7984], ["Zn", 0.485, 0.1094, 0.0192], ["O", 0.1043, 0.1152, 0.8089], ["O", 0.4251, 0.6725, 0.4403], ["O", 0.8567, 0.9113, 0.4676], ["O", 0.1637, 0.4029, 0.7106], ["O", 0.6409, 0.7136, 0.0893], ["Zn", 0.2204, 0.0243, 0.9104], ["Zn", 0.7687, 0.4041, 0.6679], ["O", 0.8822, 0.1666, 0.3607], ["O", 0.8439, 0.702, 0.5862], ["O", 0.2844, 0.2447, 0.4611], ["O", 0.6494, 0.0306, 0.7367], ["Zn", 0.7009, 0.5504, 0.0793], ["Zn", 0.9001, 0.2689, 0.4963], ["O", 0.5602, 0.8576, 0.3294], ["O", 0.824, 0.8206, 0.7691], ["O", 0.7129, 0.2876, 0.7757], ["Zn", 0.9007, 0.6537, 0.7392], ["Zn", 0.3452, 0.4372, 0.9079], ["O", 0.0373, 0.555, 0.9143], ["Ti", 0.2638, 0.0999, 0.1764], ["Zn", 0.3774, 0.1378, 0.5524], ["Zn", 0.1716, 0.8265, 0.3377], ["O", 0.764, 0.1877, 0.5731], ["O", 0.027, 0.8774, 0.2624], ["O", 0.2082, 0.3459, 0.9512], ["O", 0.4164, 0.0979, 0.2607], ["Zn", 0.0191, 0.9392, 0.1029], ["O", 0.9647, 0.3132, 0.8892], ["O", 0.3826, 0.4707, 0.5611], ["Ti", 0.1573, 0.3153, 0.0993], ["Zn", 0.3794, 0.2999, 0.3249], ["O", 0.6032, 0.8045, 0.5984], ["Zn", 0.643, 0.8657, 0.7504], ["Zn", 0.0585, 0.7105, 0.9808], ["O", 0.5666, 0.5724, 0.68], ["O", 0.3335, 0.0733, 0.0284], ["O", 0.0416, 0.8859, 0.6482], ["Zn", 0.7413, 0.2121, 0.2731], ["O", 0.4812, 0.2499, 0.6093], ["O", 0.5209, 0.9468, 0.1113], ["O", 0.1679, 0.7446, 0.8561], ["O", 0.143, 0.088, 0.2917], ["O", 0.3875, 0.8175, 0.9745], ["O", 0.007, 0.7138, 0.4323], ["O", 0.3477, 0.4813, 0.0705], ["O", 0.2198, 0.6536, 0.3248], ["Ti", 0.7582, 0.1346, 0.7397], ["Ti", 0.3149, 0.7675, 0.8322], ["Ti", 0.9139, 0.4596, 0.9137], ["O", 0.2172, 0.8328, 0.497], ["Zn", 0.6003, 0.3349, 0.898], ["O", 0.3533, 0.4749, 0.3054], ["O", 0.6108, 0.194, 0.9855], ["O", 0.2795, 0.2609, 0.193], ["O", 0.2025, 0.0501, 0.5918], ["O", 0.2885, 0.9336, 0.7818], ["O", 0.9939, 0.2957, 0.1444], ["O", 0.5824, 0.4977, 0.9712], ["Ti", 0.5492, 0.0128, 0.2571], ["Ti", 0.2937, 0.9109, 0.6172], ["O", 0.0582, 0.6238, 0.6797], ["Zn", 0.7885, 0.061, 0.4582], ["Ti", 0.9191, 0.8142, 0.3526], ["Zn", 0.0466, 0.4731, 0.6042], ["Zn", 0.1514, 0.1397, 0.4457], ["Zn", 0.7348, 0.0844, 0.0329], ["Zn", 0.6088, 0.2243, 0.5018], ["Zn", 0.4894, 0.5558, 0.1136], ["O", 0.5642, 0.7669, 0.8572], ["O", 0.6932, 0.5963, 0.4287]]}, "structure_after_r2scan": {"lattice_angstrom": [[12.131, 0.143, 0.017], [0.143, 11.132, -0.019], [0.017, -0.019, 11.455]], "sites_fractional": [["Zn", 0.7986, 0.8039, 0.0891], ["O", 0.6004, 0.5359, 0.23], ["Zn", 0.477, 0.688, 0.5974], ["O", 0.8138, 0.5233, 0.8098], ["Zn", 0.257, 0.3806, 0.5855], ["O", 0.1731, 0.5114, 0.4963], ["O", 0.8164, 0.1082, 0.8944], ["Ti", 0.5056, 0.4078, 0.6385], ["Ti", 0.8847, 0.8752, 0.6272], ["O", 0.6454, 0.4068, 0.5352], ["O", 0.9119, 0.0836, 0.1226], ["O", 0.6735, 0.0967, 0.1806], ["Zn", 0.6856, 0.6499, 0.5694], ["Ti", 0.3118, 0.576, 0.429], ["O", 0.8904, 0.0396, 0.6836], ["Ti", 0.2677, 0.5712, 0.1719], ["O", 0.1531, 0.897, 0.0214], ["Zn", 0.0947, 0.7256, 0.5648], ["O", 0.7023, 0.9134, 0.9852], ["Ti", 0.2925, 0.831, 0.0872], ["O", 0.8415, 0.4897, 0.0716], ["O", 0.1448, 0.1418, 0.0984], ["O", 0.2934, 0.9028, 0.2392], ["Zn", 0.5629, 0.9266, 0.4927], ["O", 0.6284, 0.0638, 0.4139], ["O", 0.0334, 0.1992, 0.5738], ["Ti", 0.6471, 0.4334, 0.3539], ["Zn", 0.8513, 0.9364, 0.8957], ["O", 0.3944, 0.697, 0.1631], ["O", 0.4553, 0.3838, 0.7897], ["O", 0.5402, 0.3225, 0.354], ["Ti", 0.5732, 0.8245, 0.0081], ["Zn", 0.0192, 0.1499, 0.2415], ["O", 0.1492, 0.4691, 0.1868], ["O", 0.9591, 0.4559, 0.3611], ["O", 0.8112, 0.7732, 0.2527], ["Ti", 0.0503, 0.0668, 0.6695], ["Zn", 0.9325, 0.1922, 0.9952], ["O", 0.3763, 0.601, 0.8543], ["O", 0.8897, 0.4289, 0.5783], ["Zn", 0.0909, 0.5412, 0.3415], ["O", 0.3486, 0.7518, 0.6676], ["Zn", 0.6591, 0.7078, 0.288], ["Zn", 0.5397, 0.5929, 0.8434], ["O", 0.4096, 0.974, 0.5438], ["Zn", 0.9037, 0.4176, 0.2135], ["Zn", 0.4206, 0.7899, 0.3028], ["O", 0.1999, 0.6927, 0.085], ["Zn", 0.8715, 0.5682, 0.4583], ["O", 0.9333, 0.8317, 0.0052], ["Zn", 0.1111, 0.2858, 0.8315], ["O", 0.7588, 0.3523, 0.2801], ["Zn", 0.1349, 0.5619, 0.7963], ["Zn", 0.4534, 0.092, 0.0233], ["O", 0.0947, 0.1108, 0.817], ["O", 0.4214, 0.6863, 0.4381], ["O", 0.8614, 0.9156, 0.4653], ["O", 0.1585, 0.4038, 0.7186], ["O", 0.651, 0.7136, 0.0948], ["Zn", 0.208, 0.0154, 0.9088], ["Zn", 0.7583, 0.414, 0.6733], ["O", 0.8984, 0.1647, 0.3605], ["O", 0.8357, 0.709, 0.5821], ["O", 0.2892, 0.2532, 0.4738], ["O", 0.6575, 0.0295, 0.7244], ["Zn", 0.6934, 0.5362, 0.0806], ["Zn", 0.9035, 0.2819, 0.4877], ["O", 0.5655, 0.8582, 0.3232], ["O", 0.8202, 0.8251, 0.771], ["O", 0.6966, 0.2932, 0.7731], ["Zn", 0.8857, 0.6545, 0.7379], ["Zn", 0.3396, 0.438, 0.9051], ["O", 0.0212, 0.5725, 0.9244], ["Ti", 0.2655, 0.092, 0.1983], ["Zn", 0.3905, 0.1411, 0.5444], ["Zn", 0.1744, 0.8424, 0.3395], ["O", 0.768, 0.1919, 0.5681], ["O", 0.0313, 0.8813, 0.264], ["O", 0.2079, 0.3414, 0.9548], ["O", 0.4263, 0.101, 0.2654], ["Zn", 0.0183, 0.9489, 0.1032], ["O", 0.9593, 0.3223, 0.8907], ["O", 0.3891, 0.4792, 0.5624], ["Ti", 0.1623, 0.3155, 0.1068], ["Zn", 0.3848, 0.3043, 0.3269], ["O", 0.6024, 0.8017, 0.5948], ["Zn", 0.6525, 0.8585, 0.7472], ["Zn", 0.0739, 0.7355, 0.9765], ["O", 0.5782, 0.5675, 0.6776], ["O", 0.3164, 0.0315, 0.0457], ["O", 0.0298, 0.8827, 0.6426], ["Zn", 0.7928, 0.1834, 0.2348], ["O", 0.4962, 0.2456, 0.6001], ["O", 0.5213, 0.9466, 0.1101], ["O", 0.1786, 0.7194, 0.8411], ["O", 0.1549, 0.084, 0.3171], ["O", 0.3926, 0.8194, 0.9665], ["O", 0.9963, 0.6932, 0.4167], ["O", 0.3489, 0.4732, 0.0731], ["O", 0.2168, 0.6616, 0.3213], ["Ti", 0.7547, 0.1409, 0.731], ["Ti", 0.3211, 0.7533, 0.8278], ["Ti", 0.9072, 0.4736, 0.9262], ["O", 0.2082, 0.8213, 0.5035], ["Zn", 0.5798, 0.3291, 0.89], ["O", 0.3515, 0.4823, 0.3102], ["O", 0.5628, 0.1828, 0.9701], ["O", 0.2809, 0.2601, 0.2041], ["O", 0.1909, 0.0429, 0.5997], ["O", 0.2843, 0.9303, 0.7802], ["O", 0.0063, 0.3035, 0.1393], ["O", 0.5803, 0.4887, 0.9747], ["Ti", 0.5593, 0.0224, 0.2561], ["Ti", 0.2898, 0.9073, 0.6165], ["O", 0.033, 0.6205, 0.6748], ["Zn", 0.7907, 0.068, 0.4484], ["Ti", 0.9227, 0.8162, 0.3473], ["Zn", 0.0427, 0.4611, 0.5997], ["Zn", 0.1586, 0.1547, 0.4667], ["Zn", 0.6924, 0.0904, 0.0084], ["Zn", 0.6183, 0.2273, 0.4919], ["Zn", 0.4839, 0.5436, 0.1156], ["O", 0.5756, 0.7649, 0.8578], ["O", 0.7126, 0.5925, 0.4103]]}, "run_times": ["r²SCAN and HSE06 on the channel's crystal in our DFT code (8 atoms): 8 s on 16 vCPUs (Intel Xeon).", "melt, quench and vibrations of the glass with PET-MAD, 6 runs (124 atoms): 2,600 to 3,142 s each on 4 vCPUs (AMD EPYC).", "r²SCAN relaxation of the glass in our DFT code, 6 runs (124 atoms): 195 to 1,601 s each on 16 vCPUs (AMD EPYC, Intel Xeon).", "levels of the glass in our DFT code, once with HSE06 and twice with dielectric-dependent PBE0, 6 runs (124 atoms): 443 to 730 s each on 16 vCPUs (AMD EPYC, Intel Xeon).", "melt and quench of the insulator on the channel with PET-MAD, 10 runs (295 atoms): 630 to 1,746 s each on 16 vCPUs (AMD EPYC, Intel Xeon).", "r²SCAN relaxation of the stack in our DFT code, 10 runs (391 atoms): 179 to 427 s each on 16 vCPUs (AMD EPYC, Intel Xeon)."]}